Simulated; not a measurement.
{"property": "how strain changes a point defect's energies", "host": "fcc Ag", "formula": "Ag", "defect": "Mo on a site of Ag", "symbol": "Mo_Ag", "method": "Plane-wave PAW DFT, in a supercell of 108 sites with 6×6×6 k-points, Methfessel–Paxton smearing of 0.2 eV and the defect's own symmetry, at 0 K and without vibrations, dispersion or spin–orbit coupling. It started on that site and was rattled and relaxed, and no other site was searched. PBEsol relaxed the atoms to 0.005 eV/Å without strain, and to 0.01 at each strain of the series. r²SCAN and RPBE each moved the atoms again, without strain. Each method has its own lattice and elastic constants, and its cutoff's middle is 390 eV in PBEsol, 450 eV in r²SCAN and 390 eV in RPBE. Each relaxed cell was searched for lower electronic states of that symmetry. A strained one starts from the unstrained structure and magnetic order, so another form may come lower under strain. Dipoles come from the stress less the perfect supercell's, averaged over the defect's own symmetry.", "known_error": "On about 4×4×4 k-points the main method (PBEsol, or RPBE in Fe, Co and Ni) missed 63 measured volumes of solutes and vacancies in elemental metals by just over 25% of their mean size on average, with every clear sign right, which narrowly fails a mark that was set beforehand. It was worst in iron and for both vacancies that were checked, whose contractions came out about twice the measured ones. No compound was checked. The series' departures from straight lines depend on the k-mesh, and are unsure.", "definitions": "Strain and stress are positive in tension. The conventional cell's a lies along x and its b in the plane of x and y, and tensors are listed as xx, yy, zz, yz, xz and xy. The elastic dipole is minus the formation energy's slope in the strain, with the atoms' chemical potentials fixed. The relaxation volume is that energy's slope in the pressure, where 1 Å³ is 6.24 meV/GPa. It's the crystal's change of volume at a fixed number of sites. An atom's listed neighbours are only its nearest, and may leave out bonds that are over about a tenth longer. Under biaxial strain the crystal is a film on the named plane with a free face, and under uniaxial stress a bar along the named direction with free sides, both by linear elasticity.", "notes": ["In this host even 6×6×6 k-points leave a solute's relaxation volume somewhat uncertain. ", "In PBEsol the search for lower electronic states lowered the defect by 0.09 eV, and the values are for that lower state."], "host_crystal": {"space_group": "Fm-3m", "a_b_c_Å": {"PBEsol": [4.054, 4.054, 4.054], "r²SCAN": [4.105, 4.105, 4.105], "RPBE": [4.211, 4.211, 4.211]}, "volume_per_atom_Å3": {"PBEsol": 16.65, "r²SCAN": 17.29, "RPBE": 18.67}, "bulk_modulus_GPa": {"PBEsol": 119, "r²SCAN": 103, "RPBE": 74}, "elastic_constants_in_PBEsol_GPa": {"C11": 144, "C12": 106, "C44": 53}}, "structure_in_PBEsol": {"point_group_within_0.04_Å": "m-3m", "in_words": "One Mo has 12 Ag at 2.86 Å, and lies on a site of Ag, which in the perfect crystal has 12 neighbours at a mean 2.87 Å. The largest moments, in μB, are 1.97 on Mo.", "nearest_atoms_Å": ["Mo 0.00 0.00 0.00", "Ag 0.00 -2.02 2.02", "Ag -2.02 2.02 0.00", "Ag -2.02 0.00 2.02", "Ag 0.00 2.02 2.02", "Ag 2.02 -2.02 0.00", "Ag -2.02 0.00 -2.02", "Ag 0.00 2.02 -2.02", "Ag 2.02 2.02 0.00", "Ag 2.02 0.00 -2.02", "Ag -2.02 -2.02 0.00", "Ag 2.02 0.00 2.02", "Ag 0.00 -2.02 -2.02"]}, "change_in_the_cell's_moment_μB": {"PBEsol": 2.7, "r²SCAN": 3.5, "RPBE": 3.4}, "guest's_moment_μB": {"PBEsol": 2.0, "r²SCAN": 3.0, "RPBE": 2.8}, "Bader_charges_and_volumes_in_PBEsol": "Mo +0.67 e and 16.0 Å³", "elastic_dipole_eV": {"PBEsol": [0.2, 0.2, 0.2, 0.0, 0.0, 0.0], "r²SCAN": [1.1, 1.1, 1.1, 0.0, 0.0, 0.0], "RPBE": [-0.2, -0.2, -0.2, 0.0, 0.0, 0.0]}, "relaxation_volume_Å3": {"PBEsol": 0.2, "r²SCAN": 1.7, "RPBE": -0.4}, "slopes_of_the_formation_energy": {"meV_per_%_of_biaxial_strain": {"(1 1 1)": {"PBEsol": -2, "r²SCAN": -12, "RPBE": 2}}, "meV_per_%_of_strain_under_uniaxial_stress": {"[1 0 0]": {"PBEsol": 0, "r²SCAN": -2, "RPBE": 0}}}, "agreement_of_the_methods": "Each of the defect's volumes and slopes has 3 methods. Of the 2 that aren't close to zero, they differ on the sign of 2 (the volume of the defect and the biaxial slope for the defect on (1 1 1)), and their range is a median 119% of the largest size.", "series_in_PBEsol": {"hydrostatic_pressure": {"volume_change_%": [-1.5, 0.0, 1.5], "pressure_GPa": [1.87, 0.0, -1.7], "defect": {"change_in_formation_energy_meV": [3, 0, -2], "mean_distance_from_Mo_to_its_12_nearest_Ag_Å": [2.844, 2.858, 2.872]}}, "biaxial_strain_on_(1 1 1)": {"strain_%": [-2.0, -1.0, 0.0, 1.0, 2.0], "stress_GPa": [-4.72, -2.18, 0.0, 1.84, 3.35], "volume_change_per_unit_strain": 1.12, "defect": {"change_in_formation_energy_meV": [20, 9, 0, 7, 23], "mean_distance_from_Mo_to_its_12_nearest_Ag_Å": [2.838, 2.848, 2.858, 2.868, 2.878]}}, "uniaxial_stress_along_[1 0 0]": {"strain_%": [-1.0, 0.0, 1.0], "stress_GPa": [-0.51, 0.0, 0.56], "volume_change_per_unit_strain": 0.15, "defect": {"change_in_formation_energy_meV": [0, 0, -1], "mean_distance_from_Mo_to_its_12_nearest_Ag_Å": [2.857, 2.858, 2.859]}}}, "run_times": ["PBEsol relaxation, in the DFT code (108 atoms): 132 s on 16 vCPUs (Intel Xeon).", "PBEsol relaxation and search for lower states of the perfect supercell, in the DFT code (108 atoms): 148 s on 16 vCPUs (AMD EPYC).", "PBEsol relaxation and search for lower states, in the DFT code (108 atoms): 504 s on 16 vCPUs (AMD EPYC).", "PBEsol relaxations and searches for lower states under strain of the perfect supercell, in the DFT code, 2 runs (108 atoms): 435 to 941 s each on 16 vCPUs (AMD EPYC).", "PBEsol relaxations and searches for lower states under strain, in the DFT code, 3 runs (108 atoms): 702 to 1,731 s each on 32 vCPUs (AMD EPYC, Intel Xeon).", "PBEsol relaxations and searches for lower states under strain of the perfect supercell, in the DFT code, in which at least one calculation stopped for want of memory (108 atoms): 2,046 s on 16 vCPUs (AMD EPYC).", "PBEsol relaxations and searches for lower states under strain of the perfect supercell, in the DFT code (108 atoms): 1,536 s on 32 vCPUs (Intel Xeon).", "r²SCAN relaxation and search for lower states of the perfect supercell, in the DFT code (108 atoms): 431 s on 16 vCPUs (AMD EPYC).", "r²SCAN relaxation and search for lower states, in the DFT code (108 atoms): 187 s on 32 vCPUs (AMD EPYC).", "RPBE relaxation and search for lower states of the perfect supercell, in the DFT code (108 atoms): 187 s on 16 vCPUs (AMD EPYC).", "RPBE relaxation and search for lower states, in the DFT code (108 atoms): 243 s on 32 vCPUs (AMD EPYC)."]}